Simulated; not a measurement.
{"formula": "CaZnOS", "space_group": "P6_3mc", "property": "point defect", "of": {"defect": "S vacancy"}, "method": {"name": "r²SCAN supercell at one k-point, searched from several starting structures in PBEsol, corrected for its size, and set against HSE06's band edges", "program": "VASP 6.6.1, with our DFT code for the band edges and the permittivity, and pydefect 0.10.1 for the correction", "known_error": "Seven anion vacancies' levels were 0.6 eV from measured ones on average; formation energies were 0.5 eV off for Schottky and Frenkel pairs, nearly all in halides, and a like calculation of neutral oxygen vacancies was 0.8 eV off."}, "notes": ["The remaining notes are on the crystal's structure and ground state.", "The gap in r²SCAN is typically 20 to 30% too narrow, by our tests."], "caution": "Some of these results are doubtful; see the notes after them.", "values": {"host_band_gap_eV": 4.04, "stable_charges": [2, 0, -1, -2], "transition_levels": [{"charges": "+2/0", "above_valence_band_eV": 1.64, "below_conduction_band_eV": 2.4}, {"charges": "0/-1", "above_valence_band_eV": 3.47, "below_conduction_band_eV": 0.58}, {"charges": "-1/-2", "above_valence_band_eV": 3.91, "below_conduction_band_eV": 0.13}], "formation_energy_with_fermi_level_at_valence_band_top_eV": {"+2": -1.64, "+1": 0.29, "0": 1.64, "-1": 5.1, "-2": 9.01}, "formation_energy_with_fermi_level_in_mid_gap_eV": 1.64, "growth_for_these_energies": {"favours_the_defect": "most", "chemical_potentials_from_elements_at_0_K_eV": {"S": -1.96}, "in_equilibrium_with": ["the phases into which the crystal would decompose, in its place", "elemental Zn", "solid ZnS from the Materials Project"]}, "opposite_growth": {"chemical_potentials_from_elements_at_0_K_eV": {"S": -0.84}, "in_equilibrium_with": ["the phases into which the crystal would decompose, in its place", "solid CaO from the Materials Project", "solid CaS from the Materials Project", "solid CaSO₄ from the Materials Project"], "adds_to_formation_energy_eV": 1.12}, "unpaired_electrons": {"+2": 0, "0": 0, "-1": 1, "-2": 0}, "capture_of_a_carrier": {"charge_before": 2, "captures": "electron", "zero_phonon_line_eV": 2.1, "relaxation_energy_eV": 0.98, "mean_phonon_energy_meV": 29, "huang_rhys_factor": 33.4, "classical_barrier_to_nonradiative_capture_eV": 0.32, "emission_peak_if_radiative_eV": 1.12, "emission_width_at_300_K_eV": 0.56}}, "structure": {"cell": {"a": 3.75, "c": 11.333}, "sites": [["Ca", "2b", "1/3", "2/3", 0], ["Zn", "2a", 0, 0, 0.229], ["O", "2a", 0, 0, 0.0616], ["S", "2b", "1/3", "2/3", 0.3107]], "relaxed_in": "r²SCAN", "starting_structure": "a calculated one from the Materials Project"}, "ground_state": {"method": "r²SCAN", "program": "our DFT code", "energy_above_hull_meV_per_atom": 5, "magnetic_order": "none"}, "notes_on_the_results": {"notes": ["Charges from +2 to −2 were calculated, in a supercell of 56 atoms whose images lie 9.9 Å apart. There, at one mean-value k-point, away from Γ, VASP relaxed 13 defect structures with PBEsol, and then, with r²SCAN, the best at each charge that the defect held. A relaxation stops, often at its first step in the second functional, once it is predicted to gain under 4 meV more in the first or 8 meV in the second, and that gain is counted. One that runs out of steps may have up to 50 meV left. The size correction (after Kumagai and Oba) uses a static permittivity of 10.3.", "Aligned by the mean electrostatic potential, HSE06's valence-band top lies 0.49 eV below r²SCAN's, and its conduction-band bottom 0.15 eV above r²SCAN's, whose gap is 3.40 eV with the supercell's settings. Unless it is said below, a deep level stays put while those edges move, so its depth changes by that edge's shift.", "The level (+2/0) takes more than one electron at once (negative U), and there the charge +1 lies 0.30 eV higher.", "At a charge of +2, its 3 nearest Zn (at first 2.35 Å away) move about 0.5 Å outwards. At a charge of 0, its 3 nearest Zn (at first 2.35 Å away) move about 0.45 Å inwards. At a charge of −1, with one unpaired electron and 47% of the atoms' spin on two Zn, its 3 nearest Zn (at first 2.35 Å away) move by 0.4 to 0.7 Å inwards. At a charge of −2, its 3 nearest Zn (at first 2.35 Å away) move by 0.4 to 0.8 Å inwards.", "These energies put the crystal 5 meV per atom above its competing phases of other formulas, which is within the functional's error, so it is taken as level with them, which narrows the chemical potentials' range or fixes them.", "At a charge of +2 the defect can capture an electron from the conduction-band bottom, which frees 2.10 eV. The atoms then move, by 6.1 amu^½ Å in mass-weighted distance, and give 0.98 eV to phonons, so the emission peaks at 1.12 eV. Of that relaxation, 0.22 eV is the correction for the cell's size, mostly for the ions' polarisation beyond it. The motion and its forces are only those within the cell. By the forces that set off that motion, the phonons' mean energy is 29 meV, and so the Huang–Rhys factor is 33. That makes the band 0.40 eV wide at half its height in the cold, and 0.56 eV at 300 K. The two states' parabolas cross 0.32 eV up, which is the classical barrier to capture without light. Any error in HSE06's gap passes into these energies. This capture is at the level (+2/+1), 1.94 eV above the valence-band top and 2.10 eV below the conduction-band bottom. That isn't among the levels above, since the state at a charge of +1 misses being stable by 0.30 eV where it comes nearest. In that state, with one unpaired electron and 61% of the atoms' spin on three Zn and three O, its 3 nearest Zn (at first 2.35 Å away) move about 0.05 Å outwards. Stiff modes rule the phonons' mean energy, so the Huang–Rhys factor is a lower bound. In our tests in GaN, this method's emission peaks were 0.15 to 0.9 eV too low.", "That near the conduction-band bottom, and at so high a charge, (−1/−2) may not lie in the gap at all, given the error of the correction for the cell's size.", "O₂ is taken as no richer than at 1000 K and 1 bar, and all else is at 0 K. With the Fermi level less than 0.82 eV above the valence-band top its energy is below zero, so it would form until it had pushed the Fermi level back.", "The level (−1/−2) lies inside r²SCAN's own conduction band, and would leave the gap if it moved with that edge to HSE06's. HSE06 often makes so wide a gap too narrow, by a few tenths of an eV or, in the widest, by over 2 eV, so levels may lie further from one edge or both than is given, and one just inside the true gap may be missed. The edges' error also passes into the formation energies of charged states, and of those with a shallow or localised carrier."]}, "run_times": {"this_property": ["Our DFT code, r²SCAN single point (8 atoms, 72 k-points): 8 s on 4 vCPUs (Intel Xeon Platinum 8223CL).", "Our DFT code, HSE06 single point (8 atoms, 50 k-points): 16 s on 16 vCPUs (Intel Xeon).", "Our DFT code, r²SCAN single point with band energies (8 atoms, 192 k-points, bands at 4 k-points): 11 s on 4 vCPUs (Intel Xeon).", "Our DFT code, r²SCAN DFPT Γ-point phonons, permittivity and Born charges with their ground state (8 atoms, 72 k-points, further k-points of its own for the field's response): 42 s on 4 vCPUs (AMD EPYC).", "pydefect, finite-size charge corrections, 16 runs: 2 to 3 s each on 4 vCPUs, summing to 36 s.", "Its runs, timed or not, include those on the perfect crystal, and any on an element, but not those behind its hull of competing phases."]}}